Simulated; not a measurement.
{"series": "Core levels after a step on bare Co(0001): MCl₃ dissociates at its bond to Cl", "what_changes": "the central atom M", "about": "These values are gathered from the members' own records, and the series may have further members that aren't given here. A pair of members is compared in the methods that have both. The methods disagree on it if two put it in opposite orders, each by more than any stated margin, and it's otherwise too close to tell if one is within that margin. Signs are counted likewise. A percentage is null where the mean size is within the margin. Agreement between methods doesn't show that they're right.", "quantities": [{"quantity": "Cl 2p3/2 binding energy from the Fermi level, in eV", "methods_and_checks": ["Plane-wave PAW DFT in VASP 6.6.1, as the difference of total energies with and without a core hole, corrected on a surface for the hole's periodic images. Each functional takes the same structure, which r²SCAN+rVV10 in our DFT code relaxed, mostly from a learned potential's proposal. Each element's binding energies are tied to one measured line, so the functionals' agreement on their size shows little, and it's their changes between members that test them. The runs have a frozen core, and on our test molecules r²SCAN's 2p shifts of Al, Si, P and S were on average 6 to 7% larger than all-electron PySCF's, by up to 0.6 eV, and some metals' were off by as large a share or more. A small shift whose initial- and final-state parts nearly cancel can be off by a larger one. A member with unlike atoms of an element gives the sort that its note names. Unless the quantity names an element, that atom can be of another element from one member to the next, as the one that binds comes first. Outside metals each face has its own zero, its vacuum level, so a change of binding energy between faces includes that of their potentials, and spectra wouldn't show it as it stands. Members can differ in their site and coverage, and their own records have the known errors."], "members": [{"member": "Al (monomer)", "note": "2p3/2 of Cl, bonded to 3 Co of the surface; its own record has a doubt; its sort is unchecked against measurements", "r²SCAN": 198.64, "RPBE": 198.69, "PBEsol": 198.71}, {"member": "B", "note": "2p3/2 of Cl, bonded to 3 Co of the surface; its sort is unchecked against measurements", "r²SCAN": 198.68, "RPBE": 198.75, "PBEsol": 198.78}], "agreement": {"margin": 0.1, "all methods": {"on_each_member's_sign": {"agree": 2, "disagree": 0}, "on_each_pair's_order": {"agree": 0, "disagree": 0, "too_close_to_tell": 1}}, "RPBE against r²SCAN": {"on_each_member's_sign": {"agree": 2, "disagree": 0}, "on_each_pair's_order": {"agree": 0, "disagree": 0, "too_close_to_tell": 1}, "mean_difference": 0.06, "mean_absolute_difference_as_percent_of_the_mean_size": 0.0, "mean_absolute_difference_in_changes_between_members_as_percent_of_their_mean_size": null}, "PBEsol against r²SCAN": {"on_each_member's_sign": {"agree": 2, "disagree": 0}, "on_each_pair's_order": {"agree": 0, "disagree": 0, "too_close_to_tell": 1}, "mean_difference": 0.085, "mean_absolute_difference_as_percent_of_the_mean_size": 0.0, "mean_absolute_difference_in_changes_between_members_as_percent_of_their_mean_size": null}}}, {"quantity": "shift from the substrate's own line, of a surface atom that the species has changed, in eV", "methods_and_checks": ["Plane-wave PAW DFT in VASP 6.6.1, as the difference of total energies with and without a core hole, corrected on a surface for the hole's periodic images. Each functional takes the same structure, which r²SCAN+rVV10 in our DFT code relaxed, mostly from a learned potential's proposal. Each element's binding energies are tied to one measured line, so the functionals' agreement on their size shows little, and it's their changes between members that test them. The runs have a frozen core, and on our test molecules r²SCAN's 2p shifts of Al, Si, P and S were on average 6 to 7% larger than all-electron PySCF's, by up to 0.6 eV, and some metals' were off by as large a share or more. A small shift whose initial- and final-state parts nearly cancel can be off by a larger one. A member with unlike atoms of an element gives the sort that its note names. Unless the quantity names an element, that atom can be of another element from one member to the next, as the one that binds comes first. Outside metals each face has its own zero, its vacuum level, so a change of binding energy between faces includes that of their potentials, and spectra wouldn't show it as it stands. Members can differ in their site and coverage, and their own records have the known errors."], "members": [{"member": "Al (monomer)", "note": "2p3/2 of surface Co bonded to 9 Co, and to Al of the species; its own record has a doubt; its sort is unchecked against measurements", "r²SCAN": -0.03, "RPBE": -0.07, "PBEsol": -0.1}, {"member": "B", "note": "2p3/2 of surface Co bonded to 9 Co, and to B and Cl of the species; its own record has a doubt; its sort is unchecked against measurements", "r²SCAN": -0.03, "RPBE": -0.07, "PBEsol": -0.08}], "agreement": {"margin": 0.1, "all methods": {"on_each_member's_sign": {"agree": 0, "disagree": 0, "too_close_to_tell": 2}, "on_each_pair's_order": {"agree": 0, "disagree": 0, "too_close_to_tell": 1}}, "RPBE against r²SCAN": {"on_each_member's_sign": {"agree": 0, "disagree": 0, "too_close_to_tell": 2}, "on_each_pair's_order": {"agree": 0, "disagree": 0, "too_close_to_tell": 1}, "mean_difference": -0.04, "mean_absolute_difference_as_percent_of_the_mean_size": null, "mean_absolute_difference_in_changes_between_members_as_percent_of_their_mean_size": null}, "PBEsol against r²SCAN": {"on_each_member's_sign": {"agree": 0, "disagree": 0, "too_close_to_tell": 2}, "on_each_pair's_order": {"agree": 0, "disagree": 0, "too_close_to_tell": 1}, "mean_difference": -0.06, "mean_absolute_difference_as_percent_of_the_mean_size": null, "mean_absolute_difference_in_changes_between_members_as_percent_of_their_mean_size": null}}}]}